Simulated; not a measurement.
{"formula": "CsAu", "space_group": "Pm-3m", "property": "relaxed structure and ground state", "method": {"name": "r²SCAN-L", "program": "VASP 6.6.1", "in_general": "The crystal is relaxed with density functional theory in VASP, a plane-wave PAW code, using r²SCAN-L, a meta-GGA functional that takes the density's Laplacian in place of the orbitals' kinetic energy, with spin. DFT starts from a learned potential's guess (PET-MAD or PET-OMat) where that lies near the starting structure, and from the starting structure too where the guess goes far. A few collinear magnetic orders are tried wherever a moment survives, and the relaxation keeps the starting symmetry unless such an order lowers it. All this is at 0 K, for perfectly ordered crystals, without zero-point energy, spin–orbit coupling, a Hubbard U or long-range dispersion forces. VASP gives the energies, forces and stresses, and our own optimiser moves the atoms and the cell, with the stress corrected for the finite cutoff. With moments it converges badly in VASP at these settings. In our tests on 16 small magnets a tenth of its runs failed, and only four crystals had a result after four or more hours on 16 CPUs. Four elements that it doesn't take here converged in it to energies that seem too low by over 0.1 eV per atom, and a compound could do the same.", "caveats": ["In our tests this functional took one or more elements, which it isn't run on, to energies that seem too low by over 0.1 eV per atom. A compound could do the same."]}, "structure": {"cell": {"a": 4.294}, "sites": [["Cs", "1a", 0, 0, 0], ["Au", "1b", 0.5, 0.5, 0.5]], "relaxed_in": "r²SCAN-L", "starting_structure": "a measured one from the Crystallography Open Database", "before_relaxation": {"space_group": "Pm-3m", "cell": {"a": 4.258}, "sites": [["Cs", "1a", 0, 0, 0], ["Au", "1b", 0.5, 0.5, 0.5]]}}, "values": {"volume_Å3_per_atom": 39.6, "density_g_per_cm3": 6.92, "formation_energy_eV_per_atom": -0.441, "band_gap_eV": 1.25, "least_direct_gap_eV": 1.85, "magnetic_order": "none"}, "measured": ["Measured at 293 K: a = 4.258 Å (Zachwieja, Zeitschrift für anorganische und allgemeine Chemie 619, 1095, 1993; COD 1517937). The relaxed volume is 2.6% larger."], "notes_on_the_results": {"notes": ["Relaxed CsAu: space group Pm-3m, 2 atoms in the primitive cell, 39.60 Å³ per atom, 6.92 g/cm³", "Neighbours: Cs has 8 Au at 3.72 Å and 6 Cs at 4.29 Å. Au has 8 Cs at 3.72 Å [cube].", "Formation energy: −0.441 eV per atom, from bcc Cs (space group Im-3m) and fcc Au (space group Fm-3m).", "Magnetism: no moments survive from a start with parallel spins.", "Band gap (r²SCAN-L): 1.25 eV, indirect, from R to X. The least direct gap is 1.85 eV, at R."]}, "run_times": {"this_calculation": ["VASP, r²SCAN-L single point (2 atoms, 54 k-points, spin-polarised, light settings): 1.7 min on 4 vCPUs (AMD EPYC).", "The learned potential PET-OMat, finite-difference Hessian to precondition DFT's relaxation, 2 runs (2 atoms): 7 to 12 s each on 4 vCPUs.", "VASP, r²SCAN-L relaxation, 2 runs (2 atoms): 4.4 min (54 k-points, 3 steps) and 17 min (256 k-points, 4 steps) on 4 vCPUs (AMD EPYC).", "VASP, r²SCAN-L single point with band energies (2 atoms, 108 k-points, bands at 67 k-points): 2.3 min on 4 vCPUs (AMD EPYC).", "Together these used 1.7 vCPU-hours."]}}